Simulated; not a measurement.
{"formula": "FeRhPd", "space_group": "I4mm", "property": "optical response and colour of a metal", "method": {"name": "r²SCAN", "program": "dft", "known_error": "In our tests on 21 metals, its reflectance near 633 nm missed the measured one by 4 percentage points in the median, but by 19 to 28 in copper, TiN and AuAl₂, and in an earlier test by 38 in VN."}, "notes": ["The spectrum is that of independent particles, without local fields or spin–orbit coupling. The free electrons' damping isn't calculated, but taken as 0.1 eV. The transitions between bands are smeared by 0.1 eV, and their lifetimes, which would smooth peaks and dips, are left out.", "A reflectance is a flat surface's at normal incidence, and the colour is that of its mirror reflection in daylight. They and ε are means over polarisations. The film is free-standing and has that mean ε, and the sunlight is AM1.5G. The sphere is far smaller than the wavelength, and a value for a range is a mean over photon energy.", "These are the figures of the magnetic order that is given, and can change much with that order. The plasma energy and colour can be far off if the moments are false.", "The lowest plasmon is taken as the first energy at which ε₁ rises through zero with an ε₂ under 2, or under 5 if that zero is sharp.", "The remaining notes are on the crystal's structure and ground state.", "r²SCAN puts the magnetic metals Cr, Fe and Co too low in energy beside many of their compounds, so one that has been made can seem unstable, most of all where that element is among its competing phases.", "r²SCAN can give a metal moments that are too large, or that the real one lacks, and can choose the wrong order."], "caution": "The crystal's structure or ground state is in some doubt; see the notes after the results.", "values": {"unscreened_plasma_energy_of_free_electrons_eV": 5.91, "least_unscreened_plasma_energy_over_polarisations_eV": 4.9, "polarisation_of_plasmon_and_onset": "across c", "lowest_plasmon_eV": null, "interband_onset_eV": null, "reflectance_percent": {"450 nm": 63, "550 nm": 67, "633 nm": 68, "650 nm": 68}, "permittivity_at_633_nm": {"ε1": -12, "ε2": 27}, "interband_ε2": {"0.5 eV": 54, "0.75 eV": 72, "1 eV": 62, "1.25 eV": 44, "1.5 eV": 33, "2 eV": 25, "3 eV": 14, "5 eV": 5.6}, "plasmonic_quality_−ε1/ε2_at_633_nm": 0.47, "colour_CIELAB": {"L*": 85, "a*": -1, "b*": 3, "C*": 3}, "sunlight_absorbed_by_an_opaque_piece_percent": 30, "daylight_through_a_10_nm_film_percent": 18, "width_of_hyperbolic_range_eV": 0.0, "absorption_of_a_small_sphere_in_water_um2_per_um3": {"400 to 700 nm": 13, "700 to 1350 nm": 3.2}, "mean_interband_ε2_from_800_to_2500_nm": 55}, "structure": {"cell": {"a": 2.811, "c": 10.613}, "sites": [["Fe", "2a", 0, 0, 0], ["Rh", "2a", 0, 0, 0.3518], ["Pd", "2a", 0, 0, 0.6636]], "relaxed_in": "r²SCAN", "starting_structure": "a calculated one from the Alexandria database"}, "ground_state": {"method": "r²SCAN", "program": "dft", "energy_above_hull_meV_per_atom": 79, "magnetic_order": "ferromagnetic"}, "notes_on_the_results": {"notes": ["The free electrons' plasma energy is 5.91 eV (6.4 across c and 4.9 along c). The plasmon is given for light polarised across c, where the crystal conducts best. That polarisation's ε₁ first rises through zero at 8.70 eV, but with an ε₂ of 2.0 that is too damped to count as a plasmon. With such a loss a zero counts only if its width is under a fifth of its energy, and this one's width is 3.44 eV. That polarisation has no plasmon up to 24 eV.", "Up to 8 eV, the mean ε₂ of the transitions between bands has a local peak of 73 at 0.8 eV. For light polarised across c, the ε₂ of the transitions between bands is already over 1 at 0.3 eV, the lowest energy that is looked at, so no onset is given.", "At 633 nm, depending on the polarisation, it reflects 69% across c and 66% along c, a contrast of 3 points.", "The absorption of a small sphere of it in water has no strong, clear peak between 0.5 and 5 eV, but rises to 93 μm² per μm³ by 5 eV. The sphere's plasmon needs ε₁ near −3.5 and a small ε₂.", "From 0.55 eV to 0.82 eV, ε₁ is negative for one polarisation and positive for another. But to count as hyperbolic it has to be larger in size than ε₂ in both, and no such range is 0.05 eV wide. Within that stretch it comes nearest at 0.64 eV, where ε is −45 + 79i across c and 13 + 79i along c.", "The remaining notes are on the crystal's structure and ground state.", "The ground state leaves out spin–orbit coupling, which is strong on Rh, and can change or remove the moments, and with them the order and any gap."]}, "run_times": {"this_property": ["r²SCAN single point with independent-particle optics (3 atoms, 6,400 k-points, 3,200-point k-mesh for the optics, 58 bands, k·p interpolation between the k-points, spin-polarised): 3.6 min on 4 vCPUs (Intel Xeon)."]}}